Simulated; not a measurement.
{"step": "MoH2Cp2* → MoH2(cyclo[CCHCHCHCH])(Cp)* + H*", "covered_by": "CO*, 18 in the cell, or 10.3 a nm²", "abbreviations": {"Cp": "cyclopentadienyl, C5H5"}, "face": "Mo(110)", "about": "Part of a network of reactions for the thermal atomic layer deposition of Mo on itself. The slab was cut from the crystal at rev-vdW-DF2's lattice (a = 3.149 Å), and is 6.7 Å thick, with its lowest 50% of atoms held. In rev-vdW-DF2's tests of this slab with Cl, CO and an adatom, a finer k-mesh than the energies' moved an energy of adsorption by up to 0.03 eV (1.5%), a wider cell (where the site was the same) by 0.02 eV (0.8%), and more held layers by 0.02 eV (0.9%), where the percentages are of those energies' mean size. ", "method": "Plane-wave PAW DFT in our DFT code. rev-vdW-DF2 made the structures and vibrations, from starts that learned potentials proposed, and r²SCAN+rVV10, optB88-vdW and RPBE are single points on those structures. optB88-vdW is close kin to rev-vdW-DF2, so their agreement shows little. RPBE has no dispersion, so it binds large fragments too weakly, to the slab and to each other. A star marks what is adsorbed. Energies are electronic, with no zero-point energy unless they say so. PET-MAD ran with D3 dispersion. The slab is Mo100, with its lowest 50 atoms held, in a cell of 1.75 nm² by 25 Å, with a dipole correction. Its k-mesh is 2×2 shifted for structures and 3×3 for energies, which are extrapolated from a Gaussian smearing of 0.2 eV. Each energy had a search for lower electronic states. rev-vdW-DF2's also tested for a magnet, and the other methods have spin only where it found one. In a bond or a structure the slab's atoms are marked (s) and the layer's (l), and z is from the slab's highest atom under the layer alone. Atoms count as bonded within 1.22 times the sum of their covalent radii plus 0.1 Å, and hollows of different stacking aren't told apart. Wavenumbers are with the slab held still, so by the reduced mass the stretch of a bond to one of its atoms is too low, by up to about half where that atom is much the lighter. The layer is held still too, so the stretch of a heavy atom's bond to one of its light atoms can be several times too low. The layer's copies are spectators, and whatever the equation names is added to them. Every structure has that same count, which stay whole on the slab but are arranged anew, and its energy is taken against the layer alone, as its own search arranged it, which needn't be the lowest way. What is added can squeeze the spectators into the rest of a small cell, which can cost more than on a wide face at this coverage. Only a metal atom that is added, bare or in a complex, may bond to spectators, and not if one of its ligands is their like. Any other bond to one counts as another species, and so as another step. Whether such a layer would form, or last at a process's temperature, isn't tested here. Each reactant and product is at its lowest found, in a cell of its own with the whole layer. But MoH2Cp2* was sought by landing the free molecule, so a lower form may lie behind a barrier. A path may pass through such a form, and the values still count from the given one.", "the_layer_alone_in_rev-vdW-DF2": {"copies_by_their_bonds": {"C to 1 Mo": 10, "C to 3 Mo": 4, "C to 2 Mo": 3, "C to 3 Mo; O to 1 Mo": 1}}, "search": "The learned potential PET-MAD began 18 scans and 40 guesses with the bonds half made, tried tops in 80 further arrangements of the spectators, and refined the lowest. A further search put DFT's top on the clean face among the spectators. Another search began from a low pose of MoH2Cp2* that DFT had relaxed. DFT tried only the lowest few paths, and a lower one may exist. Moves between sites, of the spectators too, are taken to be faster than the step.", "known_errors": ["Against 15 barriers of small molecules on Ru, Rh, Ir and NiAl, derived from measurements (three are those of functionals that match molecular beams, one of them RPBE), the mean absolute error was 0.41 eV (46% of the mean size) in rev-vdW-DF2, 0.50 (55%) in r²SCAN+rVV10, 0.35 (39%) in optB88-vdW and 0.16 (18%) in RPBE. On average rev-vdW-DF2 put the 7 from the gas 0.56 eV (77%) too low, the 5 splittings on the surface 0.29 eV (31%) too low and the 3 recombinations 0.28 eV (22%) too high. In rev-vdW-DF2, 29 differences between them of over 0.2 eV (0.87 on average) were 58% off, and 86% had the right sign. So rev-vdW-DF2 missed our pass mark (0.2 eV and 25%, with differences under 50% off and 85% right in sign). RPBE met it. Trends between faces are barely tested. No measured case had a halogen, a precursor or a large ligand, or was on Mo or a silicide.", "In all 26 whole reactions that were checked against tabulated enthalpies (of metal halides, carbonyls and RuO₄), all four methods put the way from the gaseous precursor to the film too far uphill, by a mean 1.6 to 1.9 eV a molecule (47% to 57% of the mean size). Their spread doesn't show this error, and how it's shared among the steps is unknown.", "That check is of clean faces. Among spectators only two values were checked, water's binding among O on Ru and CO's barrier to burning among O on Rh (with 0.44 of a layer, against the measured 0.5), and the mean absolute error was 0.18 eV (20% of the mean size) in rev-vdW-DF2, 0.33 (37%) in r²SCAN+rVV10, 0.18 (21%) in optB88-vdW and 0.27 (30%) in RPBE. These are too few for a pass.", "A lower arrangement may exist. A fragment that is no step's reactant has seldom had such a start.", "Of 161 random states and tops on covered faces, a search twice as long from another seed found one lower by over 0.1 eV for 29 (18%), by 1.12 eV at most, and only a higher one for 25. It found one for 1 of the 2 that had none.", "In 14 random cases with no spin in the narrower cells, VASP's r²SCAN+rVV10 gave the saddles' heights over their two ends within 0.008 eV of this program's on average (1.0% of their mean size), and 0.04 eV at worst."], "outcome": "The top is a saddle that was converged on DFT's forces, with a negative curvature along its mode. DFT relaxations from its two sides gave the structures before and after it. Those could stop at 0.05 eV/Å, so either may be a shelf and no true minimum.", "top_above_the_reactants_eV": {"covered": {"rev-vdW-DF2": 1.19, "r²SCAN+rVV10": 1.26, "optB88-vdW": 1.07, "RPBE": 0.79, "range": "0.47 eV, 44% of their mean size (0.19 eV without RPBE)"}, "clean": {"rev-vdW-DF2": 0.95, "r²SCAN+rVV10": 0.98, "optB88-vdW": 1.02, "RPBE": 1.01}}, "top_above_the_free_molecule_eV": {"covered": {"rev-vdW-DF2": -1.02, "r²SCAN+rVV10": -1.6, "optB88-vdW": -0.72, "RPBE": 3.14, "range": "4.74 eV, 293% of their mean size (0.88 eV without RPBE)", "signs": "differ, but only by RPBE's"}, "clean": {"rev-vdW-DF2": -3.67, "r²SCAN+rVV10": -4.05, "optB88-vdW": -3.4, "RPBE": -1.33}}, "rise_of_the_top_from_the_clean_face_eV": {"rev-vdW-DF2": 2.65, "r²SCAN+rVV10": 2.45, "optB88-vdW": 2.68, "RPBE": 4.48, "range": "2.03 eV, 66% of their mean size (0.23 eV without RPBE)", "signs": "agree"}, "rates": {"about": "By transition-state theory, at kT/h over the highest in free energy of the top and the two sides, with no tunnelling, diffusion or count of equivalent paths. Where two fragments meet, a constant is per site, and is to be multiplied by both coverages. The adsorbate's atoms vibrate harmonically on a rigid slab, with imaginary modes and those under 50 cm⁻¹ raised to that, which understates the entropy of what is loosely bound. They leave out the layer's own vibrations and the entropy of its arrangements. The products apart have no energy here, so no rise to them is counted.", "°C": [200, 300, 400], "forward": {"rev-vdW-DF2_zero_point_change_to_the_top_eV": -0.15, "rev-vdW-DF2_prefactor_over_the_top_at_300_°C_per_s": "2.4e+13", "log10_rate_constant_per_s": {"rev-vdW-DF2": [2.1, 4.2, 5.6], "r²SCAN+rVV10": [1.4, 3.6, 5.1], "optB88-vdW": [3.4, 5.3, 6.5], "RPBE": [6.5, 7.8, 8.7], "range": [5.1, 4.2, 3.6], "range_without_RPBE": [2.0, 1.7, 1.4]}}, "from_the_gas": {"about": "Of an ideal gas that is trapped at every collision, and then either leaves or takes this step, on 15 sites a nm². It assumes a free way to where the path begins, which may be a ready hole in the layer, so the real chance may be orders of magnitude lower.", "collisions_per_site_and_s_at_10_Pa": [5300.0, 4900.0, 4500.0], "log10_chance_per_collision_if_the_way_in_is_free": {"rev-vdW-DF2": [0.0, 0.0, 0.0], "r²SCAN+rVV10": [0.0, 0.0, 0.0], "optB88-vdW": [0.0, 0.0, 0.0], "RPBE": [-37.6, -32.0, -27.9], "range": [37.6, 32.0, 27.9], "range_without_RPBE": [0.0, 0.0, 0.0]}}}, "in_rev-vdW-DF2": {"apart": {"MoH2Cp2*": "Mo to 4 Mo; C to 1 Mo (×4); C to 2 Mo; H to 2 Mo (×2); Mo to a spectator's O; Mo to a spectator's C"}, "along_the_path": {"before": {"eV_against_the_top_on_the_structures_mesh": -0.3, "parting_C20–H21_Å": 1.14, "bonded": "Mo to 4 Mo; C to 1 Mo; C to 3 Mo; H to 1 Mo (×2); H to 2 Mo; Mo to a spectator's O; Mo to a spectator's C"}, "top": {"eV_against_the_top_on_the_structures_mesh": 0.0, "parting_C20–H21_Å": 1.44, "bonded": "Mo to 4 Mo; C to 1 Mo (×2); C to 3 Mo; H to 1 Mo (×3); Mo to a spectator's O; Mo to a spectator's C"}, "after": {"eV_against_the_top_on_the_structures_mesh": -0.47, "parting_C20–H21_Å": 2.35, "bonded": "Mo to 4 Mo; C to 1 Mo (×2); H to 1 Mo (×3); C to 3 Mo; H to 2 Mo; Mo to a spectator's O; Mo to a spectator's C"}}, "at_the_top": {"bonds_to_the_slab_Å": {"Mo1–Mo(s)": [2.79, 3.07, 3.17, 3.34], "C12–Mo(s)": [2.62], "C18–Mo(s)": [2.35], "C20–Mo(s)": [2.18, 2.23, 2.55], "H21–Mo(s)": [1.8], "H22–Mo(s)": [1.92], "H23–Mo(s)": [1.85]}, "own_bonds_Å": {"Mo1–C2": 2.31, "Mo1–C4": 2.35, "C2–C4": 1.43, "Mo1–C6": 2.39, "C4–C6": 1.42, "Mo1–C8": 2.35, "C6–C8": 1.41, "Mo1–C10": 2.29, "C2–C10": 1.43, "C8–C10": 1.43, "Mo1–C12": 2.46, "C12–C14": 1.47, "C14–C16": 1.36, "C16–C18": 1.46, "C12–C20": 1.51, "C18–C20": 1.47, "Mo1–H22": 1.88, "Mo1–H23": 1.8}, "bader_charge_e": -0.29, "bader_charges_e": {"Mo1": 1.22, "C2": -0.13, "C4": -0.09, "C6": -0.1, "C8": -0.09, "C10": -0.12, "C12": -0.29, "C14": 0.0, "C16": 0.0, "C18": -0.23, "C20": -0.49}, "work_function_eV": {"the_layer_alone": 6.61, "with_it": 5.67}, "wavenumbers_cm-1": "928i 88 107 127 131 141 151 156 173 216 253 286 303 323 328 350 418 466 542 571 573 593 661 713 739 789 796 809 820 823 839 852 869 909 918 945 953 1000 1004 1013 1041 1044 1059 1061 1064 1102 1115 1171 1201 1234 1249 1273 1325 1348 1360 1409 1424 1486 1577 1674 2788 2957 3137 3142 3143 3154 3168 3170 3177", "to_the_nearest_spectators_Å": ["Mo1–O(l) 2.19", "Mo1–C(l) 2.58", "H11–O(l) 2.23", "H13–O(l) 2.24"], "structure_Å": "Mo1 0.00 0.00 2.39; C2 1.88 -0.73 3.51; H3 2.76 -1.15 3.02; C4 1.69 0.64 3.88; H5 2.39 1.46 3.71; C6 0.48 0.73 4.61; H7 0.06 1.65 5.03; C8 -0.10 -0.56 4.67; H9 -1.06 -0.82 5.12; C10 0.75 -1.47 3.98; H11 0.59 -2.54 3.88; C12 -1.64 1.83 2.53; H13 -0.75 2.36 2.89; C14 -2.63 1.50 3.57; H15 -2.42 0.92 4.46; C16 -3.85 2.05 3.30; H17 -4.72 2.02 3.95; C18 -3.81 2.76 2.03; H19 -4.32 3.75 2.04; C20 -2.42 2.66 1.54; H21 -1.44 3.70 1.38; H22 0.48 -1.53 1.42; H23 1.16 1.24 1.79; Mo(s) 2.08 -1.05 0.00; Mo(s) 1.17 1.46 -0.05; Mo(s) -0.60 -1.10 -0.11; Mo(s) -1.47 1.41 -0.05; Mo(s) -4.16 1.61 0.00; Mo(s) -2.37 4.07 -0.12; O(l) -1.91 -1.02 2.72; C(l) -2.18 -1.06 1.52; O(l) 1.25 -4.41 2.87; O(l) 1.15 3.56 2.95"}}, "notes": ["In RPBE the reactant lies above the free molecule at this structure, so barriers and rates from that state mean little there."], "doubts": ["The barrier to getting through the layer from the gas has no estimate here, and may be what limits this step.", "Some of these results are doubtful; see the notes after them."], "notes_on_the_results": {"doubts": ["MoH2Cp2* has a ring that lies on the surface, and holds its Mo by only one carbon, so it's well on the way to splitting.", "In rev-vdW-DF2 1 of 6 starts of MoH2Cp2* didn't stay as they were. The lowest of those became MoHCp2* + H*, 1.63 eV above the given state, which may be short-lived.", "MoH2Cp2* on the clean face has a ring that lies on the slab, and holds its Mo by only one carbon, so it's well on the way to splitting.", "In rev-vdW-DF2 2 of 5 starts of MoH2Cp2* on the clean face didn't stay as they were. The lowest of those became MoH2(cyclo[CCHCHCHCH])(Cp)* + H*, 0.69 eV below the given state, which may be short-lived.", "On PET-MAD 19 of 64 starts of MoH2Cp2* on the clean face broke up, so it may split as it lands. Its state is only the lowest that stayed whole."]}, "run_times": ["a search for a fragment's layers with the learned potential PET-MAD (166 atoms): 9,360 s on 16 vCPUs (AMD EPYC).", "anneals by molecular dynamics, and relaxations with a learned potential, and not DFT (136 atoms): 64 s on one shared H100.", "relaxations with a learned potential, and not DFT (136 atoms): 2 s on one shared H100.", "rev-vdW-DF2 relaxation of a slab in our DFT code, 4 runs (136 atoms): 453 to 2,226 s each on 16 vCPUs (AMD EPYC, Intel Xeon).", "rev-vdW-DF2 single point on a slab in our DFT code, with a search for lower electronic states, 3 runs (136 atoms): 220 to 2,271 s each on 16 vCPUs (Intel Xeon).", "a search for a fragment's poses with the learned potential PET-MAD (123 atoms): 732 s on 16 vCPUs (AMD EPYC).", "a search for a step's saddles with the learned potential PET-MAD, 4 runs (123 to 159 atoms): 2,419 to 3,712 s each on 16 vCPUs (AMD EPYC, Intel Xeon).", "a search for a fragment's poses among spectators with the learned potential PET-MAD (159 atoms): 1,903 s on 16 vCPUs (AMD EPYC).", "rev-vdW-DF2 search for a saddle and its ends in our DFT code, with the learned potential PET-MAD choosing the steps, 4 runs (159 atoms): 2,574 to 11,853 s each on 16 vCPUs (AMD EPYC, Intel Xeon).", "r²SCAN+rVV10 single point on a slab in our DFT code, with a search for lower electronic states, 2 runs (136 to 159 atoms): 296 to 572 s each on 16 vCPUs (AMD EPYC, Intel Xeon).", "optB88-vdW single point on a slab in our DFT code, with a search for lower electronic states, 2 runs (136 to 159 atoms): 167 to 251 s each on 16 vCPUs (AMD EPYC, Intel Xeon).", "RPBE single point on a slab in our DFT code, with a search for lower electronic states, 2 runs (136 to 159 atoms): 83 to 178 s each on 16 vCPUs (AMD EPYC, Intel Xeon).", "a run of our DFT code that needed more memory (159 atoms): 407 s on 16 vCPUs (Intel Xeon).", "rev-vdW-DF2 single point on a slab in our DFT code, with a search for lower electronic states (159 atoms): 381 s on 32 vCPUs (AMD EPYC).", "rev-vdW-DF2 force constants of an adsorbate by finite differences in our DFT code, 4 runs (159 atoms): 1,379 to 3,606 s each on 16 vCPUs (AMD EPYC, Intel Xeon)."]}